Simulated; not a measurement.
{"what": "Modifying a surface, as before an etch: OH replaced by Cl, on hydroxylated α-Al₂O₃(0001), with 15.3 bridging OH per nm²", "coverage": "7 exchanges in the cell, which is 5.1 per nm², or 1 for each (1×1) cell of the unreconstructed face", "series": "The coverage changes, through 1, 7, 14 and 21 in the cell.", "method": "Plane-wave PAW DFT in our DFT code, with a smooth cutoff centred on 570 eV, a Γ-centred 2×2 mesh, a dipole correction, and Gaussian smearing of 0.02 eV, extrapolated to zero. Slabs and gases were relaxed in r²SCAN+rVV10. RPBE, rev-vdW-DF2 and HSE06 are single points on the r²SCAN+rVV10 structures and lattice, and of those only rev-vdW-DF2 has dispersion. The cell keeps the untreated lattice, so a modified layer can be strained. Energies have no zero-point, thermal or spin–orbit terms, and none is a barrier. Each slab's energy had a search for lower electronic states, spin-polarised ones included (a lighter one in HSE06). Each gas is the lowest of a few shapes, in each functional's own lowest spin, which needn't be the measured ground state.", "starting_surface": "Al₄₉H₂₁O₈₄, over 137.0 Å². The slab was cut from the bulk crystal, with 4 Al–O₃–Al layers, of which the lowest is held. Each outer Al was replaced by three H. Its back is bare and relaxed.", "search": "Basin hopping with short anneals, on the learned potentials PET-MAD-XS and PET-MAD-S (1.6), which have no spin, tried 14,177 structures, with the added atoms on the surface, in its bonds and beneath it. From the lowest, 400 more were tried on another learned potential. The lowest structures at a neighbouring coverage (after a further search) and with other added elements were also tried here, first on a learned potential. The surface's own atoms could move, but none was added or lost beyond the exchange, which fixes only the net composition. A structure didn't count if a molecule had come off (but for a hydride that hydrogen bonds hold), if two like added atoms had bonded, if one lay among the held atoms, or if it stood over 6 Å above the starting top. DFT calculated 20 of them and relaxed 18, with PET-MAD-S choosing the optimiser's steps. The lowest in this cell needn't be the real surface's form, nor one that it can reach.", "known_errors": "This surface's values haven't been checked against measurements. On elemental metals, r²SCAN+rVV10 overbound 14 measured adatoms by a mean 12% of their bonds (0.41 eV), and RPBE erred by 5%. Against nine measured enthalpies of reactions among main-group gases, the bare electronic energies were off by a mean 2% (0.16 eV) in r²SCAN+rVV10, 8% in RPBE, 5% in rev-vdW-DF2 and 2% in HSE06. Against four of tungsten's fluorides, which also lack spin–orbit coupling, r²SCAN+rVV10 overbound by a mean 7% (0.9 eV). Removal energies haven't been checked against measurements, and aren't etch rates. They can jump by several eV between coverages, with how well the hole heals. Of about 1,600 whose remaining atoms another calculation also reached, a fifth were over 10% lower with the rest in its lowest known form. RPBE's removal energies can be far below the others'. In one test each on Si, TiN and HfO₂, relaxing the slabs in RPBE at its own volume raised them by 1, 5 and 19% (up to 0.65 eV), which closed under a fifth of that difference. A second search, twice as hard and from another seed, ended over 0.05 eV a cell above or below the first in 3 of 78 plain overlayers, and in 33 of 76 rebuilt layers. Those 33 differed by a median 3% of the mean reaction energy (0.04 eV), and four by over 10%. On the same structures and one k-point, VASP differed from our DFT code by a mean 0.7% in both 173 reaction energies (0.01 eV) and 100 removal energies (0.03 eV). Lower structures can still have been missed. A rebuilt layer's shift of levels depends on the structure that its search ended in, which all the methods share. In 76 such layers a second search moved it by a mean 22% (0.24 eV) in r²SCAN+rVV10, and by up to 2 eV, with a change of sign. It moved 78 plain overlayers' shifts by a mean 4%, and seven of those by 0.05 to 0.5 eV.", "lowest_structure_in_r²SCAN+rVV10": "Back bonds broken in the cell, besides those of the atoms that were exchanged: 6. Added atoms that lie beneath a neighbour: 0. Atoms other than H, N, O, S and halogens that lie over 1.2 Å from the starting places that they best match: 2 Al (up to 3.4 Å; 2 lifted by over 1.5 Å, and at most 2.8). New bonds among the surface's own atoms: 2 Al–O. New bonds to the starting surface's terminal groups aren't counted, though those can take part.", "reaction_energies_eV (negative is downhill)": [{"reaction": "OH(surface) + HCl(g) → Cl(surface) + H₂O(g)", "mean_from_the_starting_surface": {"r²SCAN+rVV10": 0.37, "RPBE": 0.02, "rev-vdW-DF2": 0.27, "HSE06": 0.24}, "methods_on_its_sign": "too near zero to tell", "mean_from_1_to_7_in_the_cell": {"r²SCAN+rVV10": 0.37, "RPBE": -0.03, "rev-vdW-DF2": 0.26, "HSE06": 0.23}}, {"reaction": "OH(surface) + 1/2 Cl₂(g) → Cl(surface) + 1/2 O₂(g) + 1/2 H₂(g)", "mean_from_the_starting_surface": {"r²SCAN+rVV10": 1.9, "RPBE": 1.48, "rev-vdW-DF2": 1.83, "HSE06": 1.88}, "methods_on_its_sign": "they agree"}], "taking_off_an_atom": {"about": "The energy to take one atom of the surface into the gas, alone or with ligands from within 5 Å. PET-MAD-S ranked up to 12 unlike atoms that have enough within that reach, mostly with only their own and the nearest others, and DFT relaxed what the easiest of those left behind. That had no further search, so each value is an upper bound on its reaction's energy in this cell. A lone atom was taken from a modified site. Bonds and moves are net changes, since a like atom can drop into the hole. Only these products were tried.", "from_this_surface": [{"leaves_as": "AlCl₃(g)", "its_unpaired_electrons_in_r²SCAN+rVV10": 0, "energy_eV": {"r²SCAN+rVV10": 2.83, "RPBE": 1.4, "rev-vdW-DF2": 2.54, "HSE06": 2.08}, "methods_on_the_sign": "they agree", "bonds_cut": {"Al–O": 1}, "net_bonds_gained_by_the_rest": {"Al–Cl": -1}, "its_ligands": "It had 3 of its 3 ligands already.", "atoms_tried": 3, "largest_move_of_the_rest_Å": 0.5}]}, "the_modified_layer": {"about": "All in r²SCAN+rVV10, as means over each group. For the surface's own atoms, two numbers are the values before and after the modification. Bonds are judged by distance. A back bond joins two of the starting surface's atoms, other than H and terminal groups, and counts as broken once it's 25% longer or another atom has gone into it. ICOHP (more negative for a stronger covalent bond, and not a bond energy) and the bond order ICOBI come from our DFT code's own, still provisional projection, and compare only between bonds of the same elements. Bader's charges are left out where their basins are in doubt. Löwdin's depend on the projection, and show only trends.", "added_atoms": [{"atoms": "5 Cl, bonded to 1 Al", "height_over_those_Å": 0.75, "Bader_charge_e": -0.83, "Löwdin_charge_e": -0.32, "Cl–Al": {"length_Å": 2.136, "range_Å": [2.1, 2.16], "ICOHP_eV": -6.81, "ICOBI": 0.8}}, {"atoms": "2 Cl, bonded to 2 Al", "height_over_those_Å": 1.78, "Bader_charge_e": -0.83, "Löwdin_charge_e": -0.28, "Cl–Al": {"length_Å": 2.45, "range_Å": [2.23, 2.65], "ICOHP_eV": -3.82, "ICOBI": 0.42}}], "lowest_and_highest_added_atom_over_the_starting_top_Å": [-0.37, 2.03], "mean_distance_to_the_nearest_like_added_atom_Å": {"Cl": 3.54}, "the_surface's_atoms": [{"atoms": "4 Al, bonded to 1 Cl of the added atoms", "rise_Å": -0.12, "Bader_charge_e": [2.6, 2.58], "change_of_Löwdin_charge_e": -0.04, "back_bonds_an_atom": {"before": 6.0, "kept": 4.5, "lost_in_the_exchange": 1.5}, "kept_back_bonds": {"to": "O", "length_Å": [1.892, 1.851], "ICOHP_eV": [-4.82, -5.13], "ICOBI": [0.401, 0.446]}}, {"atoms": "1 lifted Al, bonded to 2 Cl of the added atoms", "rise_Å": 1.81, "Bader_charge_e": [2.6, 2.53], "change_of_Löwdin_charge_e": -0.17, "back_bonds_an_atom": {"before": 6.0, "kept": 0.0, "broken": 3.0, "lost_in_the_exchange": 3.0, "new": {"O": 2.0}}}, {"atoms": "1 lifted Al, bonded to 3 Cl of the added atoms", "rise_Å": 2.77, "Bader_charge_e": [2.6, 2.5], "change_of_Löwdin_charge_e": -0.29, "back_bonds_an_atom": {"before": 6.0, "kept": 1.0, "broken": 3.0, "lost_in_the_exchange": 2.0}, "kept_back_bonds": {"to": "O", "length_Å": [1.822, 1.8], "ICOHP_eV": [-5.61, -5.26], "ICOBI": [0.453, 0.511]}}], "broken_back_bonds_in_the_cell": 6}, "levels_eV": {"about": "The edges are the highest filled and lowest empty levels on the mesh, from the vacuum over the top face. The whole slab's are often states of its untreated back. They are a thin slab's, which may be surface states, and aren't the bulk's ionisation energy or electron affinity.", "edges": {"r²SCAN+rVV10": {"before": {"whole_slab": [-5.57, -0.57]}, "after": {"whole_slab": [-7.97, -2.74]}}, "HSE06": {"before": {"whole_slab": [-6.32, -0.63]}, "after": {"whole_slab": [-8.67, -2.73]}}}, "rise_of_the_vacuum_level_over_the_held_atoms'_potential": {"r²SCAN+rVV10": 2.63, "RPBE": 2.58, "rev-vdW-DF2": 2.54, "HSE06": 2.69}}, "other_structures": {"others_that_r²SCAN+rVV10_relaxed_to_within_0.01_to_0.2_eV_a_cell": 5, "some_with_other_sites_or_bonds (which needn't be the next lowest)": [{"r²SCAN+rVV10_energy_above_this_one_eV_a_cell": 1.87, "added_atoms": "7 Cl bonded to 1 Al. Broken bonds of the surface's own: 0."}]}, "structure": {"about": "Relaxed in r²SCAN+rVV10, in Cartesian Å, and without its 70 deepest atoms.", "cell": [[12.576, 0.0, 0.0], [-6.288, 10.891, 0.0], [0.0, 0.0, 27.0]], "added": ["Cl 4.63 4.82 11.50", "Cl -0.89 7.38 11.39", "Cl 1.60 9.96 11.31", "Cl -1.70 10.76 10.65", "Cl 3.33 7.40 9.45", "Cl 8.62 6.12 9.33", "Cl -4.66 10.11 9.11"], "others": ["Al -0.23 9.21 10.50", "H 7.42 0.21 9.54", "Al 4.24 5.45 9.53", "H -1.82 3.35 9.51", "H 1.03 4.46 9.48", "H 6.42 4.73 9.46", "H 5.04 9.54 9.43", "H 2.87 1.38 9.42", "H -1.54 6.52 9.41", "H 6.86 8.32 9.08", "H 5.45 1.85 8.95", "H 9.98 0.34 8.77", "O 0.09 8.84 8.76", "O 5.91 5.13 8.72", "H 8.46 3.67 8.72", "H 0.47 2.06 8.67", "O 7.10 0.38 8.63", "O 0.70 4.74 8.62", "O 9.69 1.25 8.62", "O -1.95 3.67 8.61", "O 6.28 7.69 8.61", "O -0.35 1.55 8.60", "O 7.68 3.12 8.59", "O 5.18 2.70 8.57", "O 3.16 4.54 8.55", "O 2.66 1.70 8.53", "O 4.95 9.84 8.52", "H -0.36 8.01 8.48", "O -1.36 6.48 8.46", "Al -0.87 4.83 7.76", "Al 7.05 6.32 7.75", "Al 8.16 1.56 7.74", "Al 6.23 10.89 7.74", "Al 3.63 3.02 7.73", "Al 10.83 2.14 7.43", "Al 6.31 3.57 7.36", "Al 0.68 9.95 7.34", "H 1.66 7.81 7.28", "Al 1.91 5.11 7.26", "Al 5.25 8.39 7.25", "Al -2.62 6.82 7.14", "Al 2.72 0.48 7.11", "O 8.27 7.23 6.59", "O 7.46 4.84 6.56", "O 1.24 8.29 6.55", "O -0.58 3.29 6.49", "O 8.35 0.10 6.49", "O -2.29 5.17 6.48", "O 5.73 6.70 6.48", "O 6.53 9.47 6.47", "O 9.23 2.55 6.47", "O 1.09 0.94 6.47", "O 2.21 3.50 6.47", "O 4.73 4.04 6.46", "O 11.19 0.52 6.46", "O 0.24 5.66 6.45", "O 6.74 2.03 6.45", "O -3.26 9.81 6.43", "O 2.96 6.28 6.42", "O -0.70 10.39 6.42", "O 3.90 1.65 6.40", "O 3.79 8.78 6.39", "O -1.49 7.87 6.35", "Al 8.97 4.16 5.62", "Al 3.56 10.38 5.62", "Al 4.46 5.67 5.60", "Al -4.52 8.84 5.60", "Al 0.88 2.58 5.59", "Al 5.43 1.05 5.56", "Al -0.03 7.25 5.53"]}, "beyond_DFT": {"method": "The RPA is exact exchange and the random-phase approximation's correlation on PBEsol's orbitals, in our DFT code, as single points without spin on the r²SCAN+rVV10 structures, and rSE adds renormalised single excitations. The slabs have one shifted k-point, or 2×2 where that needed a large correction, and 10 Å or more of vacuum, and the response a cutoff of 200 eV, with our DFT code's own corrections for the mesh and that cutoff. A 2×2 mesh moved three such energies by at most 2%, and six with large corrections by 1 to 22% (about 0.02 eV at most). 400 eV moved three on Si(100) by about 1%. These values haven't been checked against measurements.", "k_mesh": "1×1", "reaction": "OH(surface) + HCl(g) → Cl(surface) + H₂O(g)", "mean_from_the_starting_surface_eV": {"RPA": 0.35, "RPA+rSE": 0.42}}, "second_code": {"method": "r²SCAN+rVV10 single points on the same structures, in our DFT code and in VASP (600 eV), in eV. Both use one k-point, so they compare the codes and aren't converged values.", "OH(surface) + HCl(g) → Cl(surface) + H₂O(g)": {"our DFT code": 0.37, "VASP": 0.41}, "taking off AlCl₃(g)": {"our DFT code": 2.83, "VASP": 2.85}}, "run_times": ["r²SCAN+rVV10 relaxation of the starting surface in our DFT code, with other functionals' single points (154 atoms): 401 s on 16 vCPUs (AMD EPYC).", "r²SCAN+rVV10 relaxations of a gas in our DFT code, with other functionals' single points, 6 runs (2 to 4 atoms): 29 to 800 s each on 8 vCPUs (AMD EPYC).", "relaxations with the treatment undone, on the learned potential PET-MAD-S (1.6): 220 s on 16 vCPUs (AMD EPYC).", "HSE06 single points in our DFT code, from r²SCAN+rVV10's states (154 atoms): 37 s on one H100.", "basin hopping on the learned potentials PET-MAD-XS and PET-MAD-S (1.6), 3 runs (147 atoms): 1,595 to 3,341 s each on 16 vCPUs (Intel Xeon).", "relaxations with a learned potential, and not DFT, 4 runs (147 atoms): 2 to 42 s each on one shared H100.", "r²SCAN+rVV10 relaxations of a coverage's candidates in our DFT code, with other functionals' single points (147 atoms): 2,156 s on 16 vCPUs (AMD EPYC).", "r²SCAN+rVV10 relaxations of the surfaces that products leave behind, in our DFT code, with other functionals' single points (143 atoms): 440 s on 16 vCPUs (AMD EPYC).", "HSE06 single points in our DFT code, from r²SCAN+rVV10's states (147 atoms): 52 s on one H200.", "single point with r²SCAN+rVV10 in our DFT code, 3 runs (143 to 154 atoms): 38 to 51 s each on 16 vCPUs (AMD EPYC).", "the RPA on PBEsol's orbitals, in our DFT code, 2 runs (147 to 154 atoms): 57 to 58 s each on one H200.", "the RPA on PBEsol's orbitals, in our DFT code, 2 runs (2 to 3 atoms): 12 to 14 s each on one H100."]}